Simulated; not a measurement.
{"formula": "CdBe2Se3", "space_group": "Fdd2", "property": "lattice thermal conductivity", "of": {"temperature_K": 300}, "method": {"name": "the phonons' Boltzmann equation with three-phonon, four-phonon and isotope scattering, and wave-like tunnelling between branches, on forces from r²SCAN", "program": "The DFT code, phono3py 4.13 and FourPhonon 1.3, with our own scripts for the force constants", "known_error": "In our test of r²SCAN near 300 K on 44 crystals that are bonded in three dimensions, it lay typically 13% above single crystals' measured values and 50% above polycrystals', and one in ten was off by a factor of 2."}, "notes": ["Cd and Be are ordered here on sites with like surroundings, over which a real sample may mix them at random. The conductivity is the ordered model's. Scattering by disorder is left out, so the disordered alloy's may be several times lower, above all where it mixes unlike masses.", "The conductivity is a mean over directions, for the perfect lattice as it is at 0 K, whether or not that survives to this temperature.", "The force constants were fitted to the forces in 70 randomly displaced supercells, with Born charges found by perturbation theory with r²SCAN.", "The strongest bonds set the cubic forces' share, which says little of a loosely held atom.", "The carriers' medians are weighted by the heat that each mode carries, and that of the free path needn't be the product of the other two. These medians follow whichever modes still carry the heat, so more scattering can raise them.", "Branches are counted from the lowest at each wavevector.", "The phonons' mesh has 300 wavevectors, and a listed mode's share of the heat is that of all its equivalent wavevectors together. The modes nearest Γ also stand for the longer waves that the mesh misses, so their shares, and those of the lowest frequencies, depend on the mesh.", "Tunnelling between branches is in the conductivity, and is left out of the shares of the heat and of the medians.", "An element's sites are numbered in the order in which the structure lists them.", "Wavevectors q are in the reciprocal axes of the conventional cell.", "The remaining notes are on the crystal's structure and ground state.", "The gap in r²SCAN is typically 20 to 30% too narrow, by our tests."], "values": {"conductivity_W_per_m_K": 6.6, "conductivity_by_axis_W_per_m_K": {"a": 6.7, "b": 6.4, "c": 6.6}, "isotopically_pure_conductivity_W_per_m_K": 6.8, "conductivity_in_100_nm_grains_W_per_m_K": 2.6, "conductivity_by_axis_within_one_100_nm_grain_W_per_m_K": {"a": 3.0, "b": 2.2, "c": 2.6}, "frequency_below_which_heat_is_carried_in_100_nm_grains_cm-1": {"50%": 47, "90%": 156}, "percent_of_heat_by_the_lowest_three_branches_in_100_nm_grains": 52, "lattice_thermal_diffusivity_mm2_per_s": 3.8, "isochoric_heat_capacity_MJ_per_m3_K": 1.75, "heat_carriers": {"median_free_path_nm": 210, "median_speed_km_per_s": 2.3, "median_lifetime_ps": 71, "percent_of_heat_capacity_that_carries_half_the_heat": 0.33}, "frequency_below_which_heat_is_carried_cm-1": {"50%": 33, "90%": 108}, "percent_of_heat_by_frequency_cm-1": {"0 to 20": 15, "20 to 40": 51, "40 to 60": 18, "60 to 80": 3, "80 to 100": 2, "100 to 120": 3, "120 to 140": 2, "140 to 160": 3, "over 160": 3}, "percent_of_heat_by_branch": {"1": 33, "2": 24, "3": 22, "4": 4, "5": 2, "6": 1, "7 to 72": 15}, "modes_that_carry_the_most_heat": [{"branch": 3, "at": "q = (0, 1/3, 0)", "equivalent_wavevectors": 2, "frequency_cm-1": 24, "speed_km_per_s": 4.8, "lifetime_ps": 200, "percent_of_heat": 4.7}, {"branch": 3, "at": "q = (0, 0, 1/5)", "equivalent_wavevectors": 2, "frequency_cm-1": 27, "speed_km_per_s": 4.2, "lifetime_ps": 180, "percent_of_heat": 4.6}, {"branch": 1, "at": "q = (1/5, 1/3, 1/5)", "equivalent_wavevectors": 8, "frequency_cm-1": 26, "speed_km_per_s": 2.4, "lifetime_ps": 130, "percent_of_heat": 3.9}, {"branch": 3, "at": "q = (0, 1/3, 1/5)", "equivalent_wavevectors": 4, "frequency_cm-1": 38, "speed_km_per_s": 4.6, "lifetime_ps": 72, "percent_of_heat": 3.6}, {"branch": 1, "at": "q = (0, 1/3, 0)", "equivalent_wavevectors": 2, "frequency_cm-1": 11, "speed_km_per_s": 2.2, "lifetime_ps": 660, "percent_of_heat": 3.3}, {"branch": 3, "at": "q = (1/5, 1/3, 0)", "equivalent_wavevectors": 4, "frequency_cm-1": 43, "speed_km_per_s": 4.0, "lifetime_ps": 59, "percent_of_heat": 3.1}, {"branch": 1, "at": "q = (1/5, 1/3, 0)", "equivalent_wavevectors": 4, "frequency_cm-1": 25, "speed_km_per_s": 2.6, "lifetime_ps": 130, "percent_of_heat": 2.9}, {"branch": 2, "at": "q = (0, 0, 1/5)", "equivalent_wavevectors": 2, "frequency_cm-1": 18, "speed_km_per_s": 2.8, "lifetime_ps": 230, "percent_of_heat": 2.8}], "heat_capacity_weighted_anharmonic_linewidth_percent_of_frequency": 0.92, "cubic_forces_at_classical_thermal_displacements_percent_of_harmonic": 18, "four_phonon_percent_of_heat_carrying_phonons_scattering": 8, "tunnelling_percent_of_conductivity": 4}, "structure": {"cell": {"a": 7.817, "b": 23.376, "c": 10.769}, "sites": [["Cd", "16b", 0.0056, 0.172, 0], ["Be", "8a", 0, 0, 0.0007], ["Be", "8a", 0, 0, 0.4989], ["Be", "16b", 0.0016, 0.1649, 0.4972], ["Se", "16b", 0.0033, 0.2635, 0.1389], ["Se", "16b", 0.0268, 0.4243, 0.6218], ["Se", "16b", 0.0283, 0.082, 0.6102]], "relaxed_in": "r²SCAN", "starting_structure": "a calculated one from the Alexandria database"}, "ground_state": {"method": "r²SCAN", "program": "dft", "energy_above_hull_meV_per_atom": 52, "magnetic_order": "none"}, "notes_on_the_results": {"notes": ["The conductivity would be 9% higher without four-phonon scattering, and 3% higher in the relaxation-time approximation.", "Our own correction for the longest sound waves, which phono3py's mesh samples poorly, gives 17% of the conductivity.", "The grains' walls are taken to scatter every phonon. The conductivity in grains includes 0.24 W/(m K) of tunnelling, which was calculated again with the walls' scattering added to the modes' widths. The values by axis within one grain include tunnelling.", "Tunnelling isn't calculated again for the mean values without four-phonon scattering and with one isotope of each element, but is held at 0.23 W/(m K).", "By the fitted force constants, the lowest optical mode at Γ is 52 cm⁻¹, moving the atoms mostly along a, with 59% of its kinetic energy on Cd and 40% on Se (23% on Se2 and 16% on Se3); and the lowest mode of the waves that double the cell, at the zone-boundary point q = (0, 1, 0), is 31 cm⁻¹, moving the atoms mostly along a, with 60% of its kinetic energy on Se (22% on Se2 and 19% on Se3) and 36% on Cd. Under 40 cm⁻¹ the fit can be off by tens of cm⁻¹, and can hide a weak instability. A mode can be low because its atoms are heavy, so these shares needn't show which atom is held most loosely.", "A separate calculation of its harmonic spectrum, by frozen waves, found no imaginary mode at its own wavevectors."]}, "run_times": {"this_property": ["Drawing of randomly displaced supercells: 3 s on 4 vCPUs (AMD EPYC).", "r²SCAN single point, 74 runs: from 18 s (72 atoms, 6 k-points) to 57 s (120 atoms, 6 k-points) on 16 vCPUs (AMD EPYC), summing to 42 min.", "r²SCAN DFPT permittivity and Born charges with their ground state (24 atoms, 32 k-points, further k-points of its own for the field's response): 70 s on 16 vCPUs (AMD EPYC).", "phono3py and FourPhonon, phonon Boltzmann transport with three-phonon scattering and randomly sampled four-phonon processes, after a fit of force constants to given forces (24 atoms, 300 three-phonon q-points): 6.7 min on 16 vCPUs (AMD EPYC).", "Together these used 13 vCPU-hours."]}}